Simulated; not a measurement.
{"formula": "KHg2RhCl8", "space_group": "P-1", "property": "electric field gradients and quadrupole couplings", "method": {"name": "r²SCAN+rVV10", "program": "dft", "known_error": "These runs use's own PAW data, which differ from the ground state's."}, "notes": ["The gradients are for atoms at rest. Vzz is the tensor's principal value of largest size. A coupling is the size of eQVzz/h, for the isotope's tabulated quadrupole moment Q (Stone, IAEA, INDC(NDS)-0833, 2021). A site's number counts its element's sites in the structure's order.", "Spin–orbit coupling is left out, which can move the gradients at and beside Hg. In our tests it moved some heavy elements' by next to nothing, and Bi's in Bi₂Se₃ by over half.", "We haven't compared a gradient at Hg with measurement, so the known error doesn't cover it.", "The remaining notes are on the crystal's structure and ground state.", "In our tests on compounds of Rh, Ir, Pd, Pt or Au with oxygen or a halogen, the gap in r²SCAN+rVV10 was typically 30 to 50% narrower than HSE06's, which may itself be too wide."], "caution": "Some of these results are doubtful; see the notes after them.", "values": {"sites": {"K": {"Vzz_1e21_V_per_m2": 1.66, "asymmetry": 0.26, "isotope": "39K", "quadrupole_coupling_size_MHz": 2.42, "highest_NQR_line_MHz": 1.22}, "Hg": {"Vzz_1e21_V_per_m2": -26.9, "asymmetry": 0.76, "Vzz_axis": "towards a neighbouring Cl", "isotope": "201Hg", "quadrupole_coupling_size_MHz": 252, "highest_NQR_line_MHz": 138}, "Rh": {"Vzz_1e21_V_per_m2": -2.68, "asymmetry": 0.72}, "Cl1": {"Vzz_1e21_V_per_m2": 15.7, "asymmetry": 0.86, "isotope": "35Cl", "quadrupole_coupling_size_MHz": 31.0, "highest_NQR_line_MHz": 17.3}, "Cl2": {"Vzz_1e21_V_per_m2": 17.4, "asymmetry": 0.84, "isotope": "35Cl", "quadrupole_coupling_size_MHz": 34.4, "highest_NQR_line_MHz": 19.1}, "Cl3": {"Vzz_1e21_V_per_m2": -13.9, "asymmetry": 0.72, "isotope": "35Cl", "quadrupole_coupling_size_MHz": 27.5, "highest_NQR_line_MHz": 14.9}, "Cl4": {"Vzz_1e21_V_per_m2": 16.8, "asymmetry": 0.17, "isotope": "35Cl", "quadrupole_coupling_size_MHz": 33.2, "highest_NQR_line_MHz": 16.7}}}, "structure": {"cell": {"a": 6.266, "b": 6.497, "c": 8.07, "alpha": 68.85, "beta": 83.76, "gamma": 84.13}, "sites": [["K", "1a", 0, 0, 0], ["Hg", "2i", 0.5039, 0.4161, 0.265], ["Rh", "1g", 0, 0.5, 0.5], ["Cl", "2i", 0.0779, 0.499, 0.7784], ["Cl", "2i", 0.2187, 0.1745, 0.5349], ["Cl", "2i", 0.2939, 0.7093, 0.3698], ["Cl", "2i", 0.4805, 0.8009, 0.9254]], "relaxed_in": "r²SCAN+rVV10", "starting_structure": "a calculated one from the Alexandria database"}, "ground_state": {"method": "r²SCAN+rVV10", "program": "dft", "energy_above_hull_meV_per_atom": 28, "magnetic_order": "none"}, "notes_on_the_results": {"notes": ["Where the asymmetry is near 1, Vzz's sign and axis say little.", "The remaining notes are on the crystal's structure and ground state.", "The crystal's relaxation moved far from the starting structure."]}, "run_times": {"this_property": ["r²SCAN+rVV10 single point with electric field gradients (12 atoms, 144 k-points): 54 s on 4 vCPUs (Intel Xeon)."]}}